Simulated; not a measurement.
{"formula": "Ti3GeO8", "space_group": "C222", "property": "Seebeck coefficient against doping and temperature", "of": {"carriers": "holes"}, "method": {"name": "Boltzmann equation at a constant relaxation time, on r²SCAN's bands with spin–orbit coupling", "program": "The DFT code and BoltzTraP2 26.3.1", "known_error": "In our only tests with gaps over 1 eV in r²SCAN, on three oxides and TiCoSb, whose gaps reach 2.2 eV, it fell short of all 14 measured coefficients, typically by a third."}, "notes": ["BoltzTraP2 interpolated the bands from 240 k-points that symmetry leaves distinct, and misses further points near the edges by about 1 meV.", "Each mass is that of one parabolic band with as many holes and the same conductivity or Seebeck coefficient.", "The values without an axis are for grains of all orientations side by side.", "While one sign of carrier conducts, the coefficient depends on how the relaxation time changes with energy, and not on its length. The second set of values has scattering in proportion to the density of states, which in doped crystals missed measurements by more, nearly always falling short, and sometimes had the wrong sign.", "Doping only moves the Fermi level in the static crystal's bands, which is crude at 10²¹ per cm³. Phonon drag and polarons are left out, and whether the crystal can be so doped or so heated isn't calculated.", "The remaining notes are on the crystal's structure and ground state.", "The gap in r²SCAN is typically 20 to 30% too narrow, by our tests."], "caution": "Some of these results are doubtful; see the notes after them.", "structure": {"cell": {"a": 5.296, "b": 9.565, "c": 5.297}, "sites": [["Ti", "2a", 0, 0, 0], ["Ti", "4k", 0.25, 0.25, 0.7498], ["Ge", "2c", 0.5, 0, 0.5], ["O", "4g", 0, 0.2047, 0], ["O", "4h", 0, 0.301, 0.5], ["O", "8l", 0.2472, 0.4593, 0.7456]], "relaxed_in": "r²SCAN", "starting_structure": "a calculated one from the Alexandria database"}, "values": {"net_doping_per_cm3": [1e+18, 1e+19, 1e+20, 1e+21], "seebeck_coefficient_microvolt_per_K": {"300 K": [713, 515, 318, 140], "600 K": [815, 617, 420, 231], "900 K": [872, 674, 476, 282]}, "seebeck_coefficient_with_scattering_by_density_of_states_microvolt_per_K": {"300 K": [660, 462, 267, 97], "600 K": [761, 563, 366, 182], "900 K": [821, 623, 425, 235]}, "seebeck_coefficient_by_axis_microvolt_per_K": {"a": {"300 K": [732, 534, 338, 163], "600 K": [838, 640, 442, 251], "900 K": [888, 690, 492, 296]}, "b": {"300 K": [676, 478, 279, 81], "600 K": [743, 545, 347, 155], "900 K": [806, 608, 411, 221]}, "c": {"300 K": [734, 536, 340, 162], "600 K": [834, 636, 438, 246], "900 K": [882, 684, 485, 289]}}, "conductivity_over_relaxation_time_1e18_per_ohm_m_s": {"300 K": [0.0082, 0.082, 0.81, 7.2], "600 K": [0.007, 0.07, 0.7, 6.7], "900 K": [0.0067, 0.067, 0.67, 6.6]}, "conductivity_over_relaxation_time_by_axis_1e18_per_ohm_m_s": {"a": {"300 K": [0.0078, 0.078, 0.77, 7.6], "600 K": [0.0081, 0.081, 0.81, 8.2], "900 K": [0.0084, 0.085, 0.85, 8.6]}, "b": {"300 K": [0.0087, 0.087, 0.84, 6.0], "600 K": [0.0047, 0.047, 0.46, 3.7], "900 K": [0.0032, 0.032, 0.32, 2.8]}, "c": {"300 K": [0.008, 0.08, 0.8, 8.0], "600 K": [0.0082, 0.082, 0.83, 8.3], "900 K": [0.0084, 0.084, 0.84, 8.5]}}, "fermi_level_below_the_valence_band_top_eV": {"300 K": [-0.15, -0.09, -0.03, 0.05], "600 K": [-0.36, -0.24, -0.12, 0.01], "900 K": [-0.59, -0.42, -0.24, -0.05]}, "conductivity_mass_in_electron_masses": {"300 K": [3.4, 3.5, 3.5, 3.9], "600 K": [4.0, 4.0, 4.0, 4.2], "900 K": [4.2, 4.2, 4.2, 4.3]}, "seebeck_mass_in_electron_masses": {"300 K": [5.5, 5.5, 5.5, 5.5], "600 K": [6.0, 6.0, 6.1, 6.3], "900 K": [6.3, 6.3, 6.3, 6.3]}, "highest_power_factor_over_relaxation_time_1e10_W_per_m_K2_s": {"300 K": 14, "600 K": 36, "900 K": 53}, "doping_at_that_power_factor_per_cm3": {"300 K": 9e+20, "600 K": 1e+21, "900 K": 1e+21}, "seebeck_coefficient_at_that_power_factor_microvolt_per_K": {"300 K": 147, "600 K": 231, "900 K": 282}, "gap_of_these_bands_eV": 2.78}, "ground_state": {"method": "r²SCAN", "program": "dft", "energy_above_hull_meV_per_atom": 30, "magnetic_order": "none"}, "notes_on_the_results": {"notes": ["The bands have a gap of 2.78 eV, against a gap of 2.78 eV without spin–orbit coupling.", "Within 0.3 eV of their top, the valence bands have maxima at a point near k = (0.12, 1, 0) (2 valleys), at Γ (one valley, 0.01 eV lower), at the zone-boundary point k = (0, 1, 0) (one valley, 0.14 eV lower), at the zone-boundary point k = (0, 0, 0.5) (one valley, 0.18 eV lower) and further off at other points. Here k is in the reciprocal axes of the conventional cell. Valleys with a barrier of under 15 meV between them count as one.", "The highest power factor is sought among the dopings of 10¹⁷ to 10²¹ per cm³ that give the coefficient the carriers' own sign, and leave the Fermi level within 0.5 eV of the gap. At 600 and 900 K it is still rising at one of those limits."]}, "run_times": {"this_property": ["r²SCAN+SOC single point with band energies, 3 runs (12 atoms, 72 k-points): from 11 s (bands at 19 k-points) to 37 s (bands at 193 k-points) on 16 vCPUs (AMD EPYC), summing to 63 s.", "BoltzTraP2, band interpolation and Boltzmann transport (12 atoms, 26 bands, 240 irreducible k-points): 13 s on 4 vCPUs (Intel Xeon).", "BoltzTraP2, band interpolation and search for valleys (12 atoms, 26 bands, 240 irreducible k-points): 4 s on 4 vCPUs (Intel Xeon).", "Together these used 18 vCPU-minutes."]}}